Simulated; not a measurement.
{"formula": "C15H7BBr4F2N2", "space_group": "C2/c", "property": "relaxed structure and formation energy", "method": {"name": "r²SCAN+rVV10", "program": "dft", "known_error": "On molecular and organic crystals with hydrogen in our tests, none with a Hubbard U, it put 14 formation energies 0.1 eV per atom below their measured enthalpies, and made volumes 5% too small, on average. Its competing phases and elements may have used any of our builds. Put on one zero, their energies agreed within 0.13 meV per atom in nine of ten, but about one magnetic run in fifty ended in another state."}, "notes": ["The hull is built from a list of measured and predicted phases of these elements, in the same method. Most of those were relaxed by a learned potential and then loosely by DFT, which in a few left the potential's cell as it was.", "The formation energy leaves out zero-point energy, which matters with so much hydrogen.", "The cohesive energy is relative to free atoms, and not to free molecules.", "An organic compound can lie far above the hull and still keep, since its bonds change only over high barriers.", "The groups are judged by their atoms' distances, and leave out bonds to metals.", "A label such as C1 counts that element's sites, in the structure's order.", "Our list of phases has no other structure of this formula, so none was compared."], "caution": "Some of these results are doubtful; see the notes after them.", "structure": {"cell": {"a": 18.638, "b": 11.18, "c": 7.875, "beta": 100.54}, "sites": [["C", "4e", 0, 0.0476, 0.25], ["C", "4e", 0, 0.6663, 0.25], ["C", "4e", 0, 0.797, 0.25], ["C", "8f", 0.0552, 0.015, 0.6918], ["C", "8f", 0.0555, 0.139, 0.6911], ["C", "8f", 0.0655, 0.3973, 0.8017], ["C", "8f", 0.1353, 0.3567, 0.8801], ["C", "8f", 0.1358, 0.4432, 0.3541], ["C", "8f", 0.1791, 0.4572, 0.9129], ["H", "4e", 0, 0.1442, 0.25], ["H", "8f", 0.0974, 0.0334, 0.1421], ["H", "8f", 0.0967, 0.1871, 0.6379], ["H", "8f", 0.1509, 0.2657, 0.9131], ["B", "4e", 0, 0.3949, 0.25], ["N", "8f", 0.0674, 0.4788, 0.2896], ["Br", "8f", 0.1655, 0.2851, 0.3571], ["Br", "8f", 0.2236, 0.036, 0.9751], ["F", "8f", 0.0032, 0.3242, 0.1074]], "relaxed_in": "r²SCAN+rVV10", "before_relaxation": {"source": "a measured one from the Crystallography Open Database", "space_group": "C2/c", "cell": {"a": 18.795, "b": 11.342, "c": 8.188, "beta": 100.86}, "sites": [["C", "4e", 0, 0.0414, 0.25], ["C", "4e", 0, 0.6658, 0.25], ["C", "4e", 0, 0.7954, 0.25], ["C", "8f", 0.0529, 0.0195, 0.6899], ["C", "8f", 0.0532, 0.1414, 0.6891], ["C", "8f", 0.0649, 0.3968, 0.804], ["C", "8f", 0.1343, 0.3567, 0.8795], ["C", "8f", 0.135, 0.4474, 0.3596], ["C", "8f", 0.1774, 0.4546, 0.913], ["H", "4e", 0, 0.1234, 0.25], ["H", "8f", 0.0888, 0.0216, 0.1496], ["H", "8f", 0.089, 0.1816, 0.6475], ["H", "8f", 0.1482, 0.2788, 0.9022], ["B", "4e", 0, 0.3975, 0.25], ["N", "8f", 0.0667, 0.481, 0.2942], ["Br", "8f", 0.1652, 0.2914, 0.3663], ["Br", "8f", 0.2254, 0.0399, 0.981], ["F", "8f", 0.0057, 0.329, 0.1154]]}}, "values": {"formation_energy_eV_per_atom": -0.209, "energy_above_hull_meV_per_atom": 290, "cohesive_energy_eV_per_atom": 5.23, "band_gap_eV": 1.71, "gap_is_direct": true, "least_direct_gap_eV": 1.71, "density_g_per_cm3": 2.4, "volume_Å3_per_atom": 13.01, "magnetic_order": "none", "covalent_groups_of_non_metals_per_formula_unit": {"C15H7BBr4F2N2": 1}, "dimensions_of_bonding": 0, "is_polar": false, "nearest_neighbours_Å": {"C–H": 1.08, "C–N": 1.34, "B–F": 1.38, "C–C": 1.39, "C–Br": 1.85}, "neighbours": {"C1, C4, C5 and C7": "1 H at 1.08 Å and 2 C at 1.39 to 1.41 Å (C–C–C 107 to 121°)", "C2 and C3": "3 C at 1.40 to 1.46 Å", "C6": "1 N at 1.39 Å and 2 C at 1.41 Å", "C8": "1 N at 1.34 Å, 1 C at 1.40 Å (N–C–C 110°) and 1 Br at 1.85 Å", "C9": "2 C at 1.39 and 1.40 Å (107° apart) and 1 Br at 1.87 Å", "H1, H2, H3 and H4": "1 C at 1.08 Å", "B": "2 F at 1.38 Å (110° apart) and 2 N at 1.55 Å", "N": "2 C at 1.34 and 1.39 Å (108° apart) and 1 B at 1.55 Å", "Br1 and Br2": "1 C at 1.85 to 1.87 Å", "F": "1 B at 1.38 Å"}, "lowest_mixture_of_other_formulas": [{"formula": "C", "share_of_atoms": 0.484}, {"formula": "NH4Br3", "space_group": "Pnma", "share_of_atoms": 0.258, "formation_energy_eV_per_atom": -0.467, "structure_is_by_analogy": true}, {"formula": "BNH3F3", "space_group": "Pbca", "share_of_atoms": 0.172, "formation_energy_eV_per_atom": -1.88, "structure_is_from": "the Materials Project"}, {"formula": "BNH3Br3", "space_group": "Pbca", "share_of_atoms": 0.086, "formation_energy_eV_per_atom": -0.642, "structure_is_by_analogy": true}], "energy_above_that_mixture_meV_per_atom": 290}, "measured": ["Measured at an unlisted temperature: a = 18.795 Å, b = 11.342 Å, c = 8.188 Å and β = 100.86° (Journal of Organic Chemistry, 2011; COD 4026778). The relaxed volume is 5.9% smaller. In the measured cell, the relaxed fractional coordinates put every atom but H within 0.11 Å of its measured place, and every H within 0.24 Å. A measured place of H is often rough, above all where it was found with X-rays, which hardly see H and put it too near the atom that it is bonded to."], "notes_on_the_results": {"notes": ["DFT reaches this structure both by itself and after a learned potential has taken the relaxation's first steps. No distortion of lower symmetry was looked for, except any that an order of spins or orbitals brings, so the crystal may be unstable against one.", "Its volume ends 6% smaller than in the measured structure from which it began. The calculation leaves out thermal and zero-point expansion.", "The strongest bonds, judged by their lengths, form separate C₁₅H₇BN₂Br₄F₂ groups, and the shortest contact between those is H–F at 2.31 Å. Between atoms other than H it is C–F at 2.81 Å.", "The formation energy is relative to graphite, H₂ molecules, α-rhombohedral B, N₂ molecules, solid Br₂ and F₂ molecules.", "No moments survive from a start with parallel spins.", "The band gap is direct, at a point near k = (0, 0.58, 0). The valence bands are as high at Γ, to within 0.01 eV. Here k is in the reciprocal axes of the conventional cell.", "In our tests on crystals of molecules, so narrow a gap in r²SCAN+rVV10 was typically 25 to 40% narrower than HSE06's, which may itself be too narrow."]}, "run_times": {"relaxation_and_ground_state": ["The learned potential PET-MAD, first guess at the structure, which DFT may not use (62 atoms): 22 s on 4 vCPUs (Intel Xeon).", "r²SCAN+rVV10 single point, 2 runs (62 atoms, 12 k-points, spin-polarised): 24 to 34 s each on 16 vCPUs (Intel Xeon).", "r²SCAN+rVV10 relaxation, 5 runs (62 atoms): from 8 s (12 k-points, 2 steps) to 22 s (50 k-points, 2 steps) on 16 vCPUs, summing to 84 s.", "r²SCAN+rVV10 single point with band energies, 2 runs (62 atoms, 12 k-points): 28 s (bands at 52 k-points) and 33 s (bands at 26 k-points) on 16 vCPUs.", "Together these used 56 vCPU-minutes."]}}